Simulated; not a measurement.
{"formula": "CrSbSe4", "space_group": "C2/m", "property": "altermagnetism and spin splitting", "method": {"name": "r²SCAN+rVV10", "program": "dft", "known_error": "Its classing of a given order agreed with a second analysis for all 137 antiferromagnets in our tests, so it is as sure as the calculated order and structure."}, "notes": ["These values belong to the calculated collinear order, which may well not be the real one, and another order would have others.", "In the calculated order, spins are parallel out to 6.33 Å, and opposed in half of the Cr–Cr pairs at 6.45 Å and in 1/3 at 7.45 Å. The real crystal's pattern can be another.", "The values leave out spin–orbit coupling.", "The remaining notes are on the crystal's structure and ground state.", "Without a U, r²SCAN+rVV10 can turn an insulating sulfide or selenide with moments into a metal, as r²SCAN did GaV₄S₈ in our tests, though most such metals had no gap in HSE06 either.", "r²SCAN+rVV10 can give a metal moments that are too large, or that the real one lacks, and can choose the wrong order."], "caution": "The crystal's structure or ground state is in some doubt; see the notes after the results.", "values": {"is_altermagnet": false, "largest_spin_moment_within_a_sphere_μB": 2.81}, "structure": {"cell": {"a": 12.101, "b": 3.723, "c": 6.45, "beta": 99.22}, "sites": [["Cr", "2a", 0, 0, 0], ["Sb", "2d", 0, 0.5, 0.5], ["Se", "4i", 0.1285, 0, 0.3509], ["Se", "4i", 0.3808, 0, 0.1168]], "relaxed_in": "r²SCAN+rVV10", "starting_structure": "a calculated one from the Alexandria database"}, "ground_state": {"method": "r²SCAN+rVV10", "program": "dft", "energy_above_hull_meV_per_atom": 18, "magnetic_order": "antiferromagnetic", "kind_of_order_is_decided_in_this_method": false}, "notes_on_the_results": {"notes": ["It isn't an altermagnet, since a translation takes one spin's atoms to the other's, which makes the two spins' bands the same at every k-point. None of the orders that were searched is one.", "The remaining notes are on the crystal's structure and ground state.", "The magnetic order is undecided, since the lowest states are too close to rank with confidence."]}}